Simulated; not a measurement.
{"formula": "KLuW2O8", "space_group": "C2/c", "property": "the phonon spectrum, its stability, and the vibrational entropy and zero-point energy", "method": {"name": "harmonic phonons, starting from the crystal as relaxed in r²SCAN", "program": "dft", "settings": {"functional": "r2SCAN"}, "run_in": "r²SCAN", "as_run": ["Harmonic phonons with r²SCAN, by frozen waves at 6 distinct wavevectors, interpolated by phonopy from a superlattice that is at least 14 Å across. The LO–TO splitting is from Born charges and ε∞ found by perturbation theory with r²SCAN."], "by_quantity": ["highest phonon at Γ without LO–TO splitting: r²SCAN, harmonic"], "in_general": "Force constants come from frozen waves, after relaxing the crystal again if the functional is another, and the LO–TO splitting from Born charges. Anharmonicity is left out, so a structure that heat keeps stable can have imaginary modes. Soft modes depend strongly on the cell, and therefore on the functional. Nine in ten simple crystals' entropies lie within 6% of measured ones (76 tests; CRC Handbook; Robie and Hemingway, 1995). The DFT code gives the forces and Born charges. Our own scripts find the force constants and frequencies at the calculated wavevectors. phonopy interpolates between them, and the scripts sum over its modes."}, "notes": ["Harmonic phonons with r²SCAN, by frozen waves at 6 distinct wavevectors, interpolated by phonopy from a superlattice that is at least 14 Å across. The LO–TO splitting is from Born charges and ε∞ found by perturbation theory with r²SCAN.", "Dispersion: every mode's frequency in cm⁻¹ along three lines from Γ, in the reciprocal axes of the conventional cell, up to the wave that doubles the primitive cell. A point with * is interpolated. At ζ = 0 the modes have the field of a long wave along that line."], "caution": "Some of these results are doubtful; see the notes after them.", "structure": {"cell": {"a": 10.631, "b": 10.242, "c": 7.49, "beta": 130.85}, "sites": [["K", "4e", 0, 0.201, 0.25], ["Lu", "4e", 0, 0.773, 0.25], ["W", "8f", 0.1978, 0.4994, 0.2353], ["O", "8f", 0.0219, 0.3903, 0.967], ["O", "8f", 0.1258, 0.0849, 0.6893], ["O", "8f", 0.1919, 0.4238, 0.4447], ["O", "8f", 0.2202, 0.1573, 0.1209]], "relaxed_in": "r²SCAN", "starting_structure": "a measured one from the Crystallography Open Database"}, "values": {"has_no_imaginary_phonon_by_r²SCAN": false, "lowest_optical_phonon_at_Γ_(negative_if_imaginary)_by_r²SCAN_in_cm⁻¹": 62, "highest_phonon_at_Γ_without_the_LO_shift_by_r²SCAN_in_cm⁻¹": 941, "lowest_phonon_among_the_waves_that_double_the_cell_(negative_if_imaginary)_by_r²SCAN_in_cm⁻¹": -11, "most_imaginary_phonon_(negative_or_0_if_there_is_none)_by_r²SCAN_in_cm⁻¹": -11, "top_of_the_phonon_spectrum_by_r²SCAN_in_cm⁻¹": 949, "mean_phonon_frequency_by_r²SCAN_in_cm⁻¹": null, "ratio_of_the_lowest_phonon_gap's_upper_edge_to_its_lower_(1_if_there_is_no_gap)_by_r²SCAN": null, "zero-point_energy_by_r²SCAN_in_meV_per_atom": null, "vibrational_entropy_at_298_K_by_r²SCAN_in_J/(K·mol_of_atoms)": null, "harmonic_heat_capacity_at_298_K_by_r²SCAN_in_J/(K·mol_of_atoms)": null}, "notes_on_the_results": {"notes": ["Stability: there are imaginary modes at 1 of the 6 wavevectors that were calculated. The lowest mode is 11i cm⁻¹ at the zone-boundary point q = (1, 0, 0) ≡ (0, 1, 0). It has 45% of its kinetic energy on W, 37% on Lu and 17% on O, and moves the atoms mostly along a. O moves furthest. So the crystal would distort at 0 K, unless zero-point motion prevents it. Heat can make such a structure stable, which harmonic phonons can't show. Here q is in the reciprocal axes of the conventional cell. After ≡ comes the shortest equivalent wavevector.", "At Γ the optical modes are at 62, 88, 97, 101, 103, 109, 111, 112, 114, 120, 129, 129, 143, 146, 156, 157, 162, 169, 171, 180, 187, 196, 207, 220, 223, 236, 236, 260, 265, 283, 285, 290, 299, 300, 304, 318, 327, 344, 348, 351, 368, 372, 380, 397, 407, 420, 427, 436, 440, 453, 462, 526, 529, 599, 617, 673, 678, 728, 751, 759, 773, 776, 778, 808, 837, 882, 913, 927 and 941 cm⁻¹. That is without the field of a longitudinal wave, with which the highest is 944 cm⁻¹. The whole spectrum's top is 949 cm⁻¹.", "On the zone's boundary, where a wave doubles the cell, the lowest mode at each point is 11i cm⁻¹ at q = (1, 0, 0) ≡ (0, 1, 0), 42 cm⁻¹ at q = (1/2, 1/2, 1/2), 51 cm⁻¹ at q = (1/2, 1/2, 0), 65 cm⁻¹ at q = (1, 0, 1/2) and 74 cm⁻¹ at q = (0, 0, 1/2).", "The following don't count as values, since they need every mode to be real. With every imaginary mode taken as a real one of the same size, the sums over the zone give a mean frequency of 368 cm⁻¹, a zero-point energy of 68.5 meV per atom, and at 298 K an entropy of 21.2 and a heat capacity of 18.8 J/(K·mol of atoms). The lowest gap in the spectrum runs from 502 to 525 cm⁻¹.", "Along (ζ, 0, 0), ζ = 0: 0 (×3), 62, 88, 97, 102, 103, 111, 112, 112, 117, 120, 129, 129, 146, 156, 157, 162, 163, 169, 171, 180, 187, 196, 207, 220, 223, 236, 236, 260, 267, 283, 285, 290, 300, 300, 304, 318, 327, 344, 348, 356, 372, 380, 390, 397, 407, 420, 436, 440, 451, 453, 462, 526, 529, 617, 673, 678, 695, 731, 751, 759, 773, 778, 794, 808, 837, 913, 927, 929, 941; ζ = 1/2*: 45, 47, 64, 86, 87, 96, 97, 102, 106, 115 (×2), 121, 128, 134, 138, 144, 150, 151, 158, 162, 168, 177, 182, 192, 194, 202, 208, 220, 237, 245, 257, 259, 271, 292, 300, 302, 305, 305, 321, 325, 328, 332, 358, 378, 386 (×2), 408, 414, 420, 433, 438, 444, 450, 455, 529, 532, 618, 658, 670, 702, 733, 743, 751, 758, 789, 792, 814, 863, 902, 929, 931, 946; ζ = 1: 11i, 57, 72, 74, 96, 97, 99, 104, 114, 119, 122, 132, 132, 137, 142, 142, 150, 152, 161, 164, 165, 179, 180, 188, 194, 195, 202, 216, 237, 240, 260, 261, 265, 300, 304, 305, 311, 312, 321, 321, 338, 351, 355, 372, 385, 386, 400, 401, 420, 431, 438, 440, 444, 452, 525, 531, 609, 627, 664, 707, 734, 734, 736, 761, 783, 807, 811, 887, 890, 932, 942, 943.", "Along (0, ζ, 0), ζ = 0: 0 (×3), 62, 88, 97, 101, 103, 109, 111, 112, 114, 120, 129, 129, 143, 146, 157, 162, 169, 170, 171, 187, 188, 207, 218, 220, 223, 236, 237, 260, 265, 283, 290, 291, 299, 300, 304, 318, 331, 344, 348, 351, 368, 372, 380, 397, 407, 420, 427, 436, 440, 453, 502, 526, 529, 599, 663, 673, 678, 728, 751, 759, 776, 778, 802, 808, 881, 882, 913, 941, 944; ζ = 1/2*: 14, 43, 69, 72, 83, 94, 98, 103, 106, 114, 122, 123, 127, 131, 135, 138, 146, 156, 163, 167, 169, 174, 180, 194, 202, 205, 214, 216, 234, 246, 253, 260, 279, 290, 297, 302, 303, 314, 316, 333, 340, 347, 355, 369, 379, 383, 397, 402, 419, 435, 436, 438, 448, 475, 526, 529, 610, 628, 670, 699, 731, 743, 758, 772, 773, 805, 809, 885, 886, 921, 941, 944; ζ = 1: 11i, 57, 72, 74, 96, 97, 99, 104, 114, 119, 122, 132, 132, 137, 142, 142, 150, 152, 161, 164, 165, 179, 180, 188, 194, 195, 202, 216, 237, 240, 260, 261, 265, 300, 304, 305, 311, 312, 321, 321, 338, 351, 355, 372, 385, 386, 400, 401, 420, 431, 438, 440, 444, 452, 525, 531, 609, 627, 664, 707, 734, 734, 736, 761, 783, 807, 811, 887, 890, 932, 942, 943.", "Along (0, 0, ζ), ζ = 0: 0 (×3), 62, 88, 97, 102, 103, 110, 111, 112, 115, 120, 129, 129, 146, 148, 156, 157, 165, 169, 171, 180, 190, 196, 207, 220, 223, 236, 236, 260, 283, 284, 285, 290, 299, 300, 305, 318, 327, 344, 348, 352, 372, 380, 397, 407, 410, 420, 435, 440, 440, 453, 462, 526, 529, 617, 661, 673, 678, 751, 759, 761, 773, 778, 808, 818, 837, 907, 913, 927, 941; ζ = 1/4*: 42, 43, 66, 71, 83, 97, 100, 101, 104, 111, 113, 115, 117, 129, 136, 144, 146, 153, 158, 163, 164, 177, 182, 185, 192, 216, 218, 225, 231, 241, 252, 267, 277, 283, 287, 293, 301, 304, 321, 328, 338, 351, 358, 372, 386, 404, 407, 413, 423, 433, 433, 438, 452, 457, 528, 529, 623, 653, 680, 686, 740, 762, 765, 780, 781, 804, 827, 841, 905, 919, 921, 938; ζ = 1/2: 74 (×2), 79 (×2), 87 (×2), 102 (×2), 106 (×2), 119 (×2), 129 (×2), 141 (×2), 146 (×2), 151 (×2), 172 (×2), 176 (×2), 207 (×2), 224 (×2), 237 (×2), 245 (×2), 275 (×2), 285 (×2), 304 (×2), 326 (×2), 342 (×2), 367 (×2), 404 (×2), 411 (×2), 424 (×2), 433 (×2), 454 (×2), 529 (×2), 638 (×2), 693 (×2), 743 (×2), 774 (×2), 796 (×2), 842 (×2), 910 (×2), 930 (×2)."], "on_the_method": {"caveats": ["Stability: there are imaginary modes at 1 of the 6 wavevectors that were calculated.", "The following don't count as values, since they need every mode to be real. With every imaginary mode taken as a real one of the same size, the sums over the zone give a mean frequency of 368 cm⁻¹, a zero-point energy of 68.5 meV per atom, and at 298 K an entropy of 21.2 and a heat capacity of 18.8 J/(K·mol of atoms)."]}}, "run_times": {"this_calculation": ["r²SCAN single point (24 atoms, 4×4×4 k-mesh): 20 s on 4 vCPUs (AMD EPYC).", "r²SCAN single point, 167 runs: from 9 s (24 atoms, 4×4×4 k-mesh) to 2.2 min (48 atoms, 32 k-points) on 16 vCPUs, summing to 79 min.", "r²SCAN DFPT permittivity and Born charges with their ground state (24 atoms, 3×3×3 k-mesh, further k-points of its own for the field's response): 11 s on 16 vCPUs (AMD EPYC).", "phonopy, phonon spectrum and thermal properties from given force constants (24 atoms): 9 s on 4 vCPUs (AMD EPYC).", "phonopy, phonon dispersion from given force constants (24 atoms): 2 s on 4 vCPUs (AMD EPYC).", "Together these used 21 vCPU-hours."]}}